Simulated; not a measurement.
{"formula": "MgTi4Rh5", "space_group": "P4/mmm", "property": "optical response and colour of a metal", "method": {"name": "r²SCAN", "program": "dft", "known_error": "In our tests on 21 metals, its reflectance near 633 nm missed the measured one by 4 percentage points in the median, but by 19 to 28 in copper, TiN and AuAl₂, and in an earlier test by 38 in VN."}, "notes": ["The spectrum is that of independent particles, without local fields or spin–orbit coupling. The free electrons' damping isn't calculated, but taken as 0.1 eV. The transitions between bands are smeared by 0.1 eV, and their lifetimes, which would smooth peaks and dips, are left out.", "A reflectance is a flat surface's at normal incidence, and the colour is that of its mirror reflection in daylight. They and ε are means over polarisations. The film is free-standing and has that mean ε, and the sunlight is AM1.5G. The sphere is far smaller than the wavelength, and a value for a range is a mean over photon energy. The dip is the lowest clear local minimum from 390 to 750 nm, and its place is only rough.", "The lowest plasmon is taken as the first energy at which ε₁ rises through zero with an ε₂ under 2, or under 5 if that zero is sharp. The strongest peak of energy loss can lie far higher. Over 8 eV ε₁ often grazes zero, so the plasmon can be many eV wide, and another zero could have counted. Its energy hasn't been tested against measurement."], "values": {"unscreened_plasma_energy_of_free_electrons_eV": 4.21, "least_unscreened_plasma_energy_over_polarisations_eV": 1.74, "polarisation_of_plasmon_and_onset": "across c", "lowest_plasmon_eV": 11.51, "interband_onset_eV": null, "reflectance_percent": {"450 nm": 48, "550 nm": 44, "633 nm": 45, "650 nm": 45}, "permittivity_at_633_nm": {"ε1": 4.7, "ε2": 15}, "dip_in_reflectance": {"wavelength_nm": 580, "reflectance_percent": 43}, "interband_ε2": {"0.5 eV": 78, "0.75 eV": 39, "1 eV": 28, "1.25 eV": 23, "1.5 eV": 19, "2 eV": 14, "3 eV": 20, "5 eV": 12}, "colour_CIELAB": {"L*": 72, "a*": 1, "b*": -4, "C*": 4}, "sunlight_absorbed_by_an_opaque_piece_percent": 45, "daylight_through_a_10_nm_film_percent": 28, "width_of_hyperbolic_range_eV": 0.0, "absorption_of_a_small_sphere_in_water_um2_per_um3": {"400 to 700 nm": 10, "700 to 1350 nm": 6.8}, "mean_interband_ε2_from_800_to_2500_nm": 34}, "structure": {"cell": {"a": 3.126, "c": 15.147}, "sites": [["Mg", "1a", 0, 0, 0], ["Ti", "2g", 0, 0, 0.1996], ["Ti", "2g", 0, 0, 0.4013], ["Rh", "1d", 0.5, 0.5, 0.5], ["Rh", "2h", 0.5, 0.5, 0.1092], ["Rh", "2h", 0.5, 0.5, 0.3026]], "relaxed_in": "r²SCAN", "starting_structure": "a calculated one from the Alexandria database"}, "ground_state": {"method": "r²SCAN", "program": "dft", "energy_above_hull_meV_per_atom": 21, "magnetic_order": "none"}, "notes_on_the_results": {"notes": ["The free electrons' plasma energy is 4.21 eV (5.0 across c and 1.7 along c). The plasmon is given for light polarised across c, where the crystal conducts best. That polarisation's ε₁ first rises through zero at 1.57 eV, but with an ε₂ of 15 that is too damped to count as a plasmon. The lowest zero that is sharp, or has little loss, is the plasmon at 11.51 eV.", "Up to 8 eV, the mean ε₂ of the transitions between bands has a local peak of 25 at 3.5 eV. For light polarised across c, the ε₂ of the transitions between bands is already over 1 at 0.3 eV, the lowest energy that is looked at, so no onset is given. A clear window, in which it stays under 1 just above the plasmon, is looked for only where the plasmon lies under 5 eV.", "At 633 nm, depending on the polarisation, it reflects 42% across c and 49% along c, a contrast of 7 points.", "The absorption of a small sphere of it in water has no strong, clear peak between 0.5 and 5 eV, but rises to 41 μm² per μm³ by 5 eV. The sphere's plasmon needs ε₁ near −3.5 and a small ε₂.", "From 0.3 eV, the lowest energy that is looked at, to 0.56 eV, ε₁ is negative for one polarisation and positive for another, and that is the widest of several such stretches. But to count as hyperbolic it has to be larger in size than ε₂ in both, and no such range is 0.05 eV wide. Within that stretch it comes nearest at 0.40 eV, where ε is −145 + 101i across c and 53 + 116i along c."]}, "run_times": {"this_property": ["r²SCAN single point with independent-particle optics (10 atoms, 392 k-points, 168 bands, k·p interpolation between the k-points): 1.9 min on 4 vCPUs (AMD EPYC)."]}}